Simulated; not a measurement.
{"formula": "C42H30N2O2", "space_group": "P-1", "property": "Bader charges", "method": {"name": "r²SCAN+rVV10, with Bader's analysis of the density", "program": "our DFT code", "known_error": "In our tests on over 100 crystals, our DFT code's and VASP's mean charges of an element differed by 0.01 e in the median, and by about 0.3 e at most, in perchlorates, where our DFT code's match a calculation with all the electrons."}, "notes": ["Sites are numbered by element in the order of the structure's list, and are given only where an element's atoms differ by 0.05 e or more.", "A Bader charge is not an oxidation state: in a salt it's usually smaller, and in an alloy it also counts how the atoms share the space.", "Our own script averages the atoms' charges, and gives any maximum of the density on a bond between two like atoms of a non-metal or metalloid to those atoms."], "caution": "The crystal's structure or ground state is in some doubt; see the notes after the results.", "values": {"mean_charges_e": {"C": 0.01, "H": 0.1, "O": -1.14, "N": -0.55}, "charges_of_unlike_sites_e": {"C1": -0.04, "C2": -0.15, "C3": -0.04, "C4": -0.04, "C5": -0.2, "C6": -0.05, "C7": -0.04, "C8": -0.04, "C9": 0.65, "C10": -0.05, "C11": -0.05, "C12": -0.01, "C13": 0.09, "C14": -0.04, "C15": -0.03, "C16": -0.02, "C17": -0.01, "C18": -0.02, "C19": -0.04, "C20": 0.39, "C21": -0.05, "H1": 0.05, "H2": 0.06, "H3": 0.06, "H4": 0.06, "H5": 0.08, "H6": 0.08, "H7": 0.06, "H8": 0.06, "H9": 0.04, "H10": 0.05, "H11": 0.1, "H12": 0.05, "H13": 0.06, "H14": 0.07, "H15": 0.6}, "mean_basin_volumes_Å3": {"C": 11.0, "H": 6.0, "O": 15.1, "N": 12.4}}, "structure": {"cell": {"a": 5.758, "b": 9.178, "c": 14.482, "alpha": 71.84, "beta": 88.55, "gamma": 77.9}, "sites": [["C", "2i", 0.017, 0.2813, 0.0332], ["C", "2i", 0.052, 0.6158, 0.6403], ["C", "2i", 0.0606, 0.2997, 0.7601], ["C", "2i", 0.0794, 0.1405, 0.8081], ["C", "2i", 0.0898, 0.3285, 0.4283], ["C", "2i", 0.1085, 0.3224, 0.184], ["C", "2i", 0.1312, 0.6198, 0.8067], ["C", "2i", 0.181, 0.2719, 0.1046], ["C", "2i", 0.2188, 0.5505, 0.7252], ["C", "2i", 0.2225, 0.6607, 0.9572], ["C", "2i", 0.2443, 0.3722, 0.7691], ["C", "2i", 0.2489, 0.0894, 0.5592], ["C", "2i", 0.2578, 0.2449, 0.5066], ["C", "2i", 0.2808, 0.0535, 0.866], ["C", "2i", 0.2965, 0.6127, 0.8774], ["C", "2i", 0.3875, 0.7841, 0.3953], ["C", "2i", 0.3952, 0.9388, 0.3476], ["C", "2i", 0.4199, -0.0017, 0.6311], ["C", "2i", 0.4482, 0.2838, 0.8257], ["C", "2i", 0.4389, 0.3098, 0.5328], ["C", "2i", 0.4659, 0.1253, 0.8743], ["H", "2i", 0.0639, 0.9158, 0.199], ["H", "2i", 0.0749, 0.244, 0.9708], ["H", "2i", 0.0975, 0.6309, 0.2841], ["H", "2i", 0.1073, 0.0404, 0.5413], ["H", "2i", 0.2387, 0.3179, 0.2383], ["H", "2i", 0.2429, 0.7343, 0.381], ["H", "2i", 0.2919, 0.9302, 0.9039], ["H", "2i", 0.2564, 1.0123, 0.294], ["H", "2i", 0.3538, 0.6537, 0.0117], ["H", "2i", 0.3678, 0.2258, 0.0985], ["H", "2i", 0.4127, 0.8769, 0.6683], ["H", "2i", 0.3753, 0.9426, 0.0814], ["H", "2i", 0.407, 0.6603, 0.1688], ["H", "2i", 0.4832, 0.5695, 0.8698], ["H", "2i", 0.5041, 0.5462, 0.6479], ["O", "2i", 0.4446, 0.5886, 0.7004], ["N", "2i", 0.4462, 0.4648, 0.4792]], "relaxed_in": "r²SCAN+rVV10", "starting_structure": "a measured one from the Crystallography Open Database"}, "ground_state": {"method": "r²SCAN+rVV10", "program": "our DFT code", "energy_above_hull_meV_per_atom": 259, "magnetic_order": "none"}, "notes_on_the_results": {"notes": ["The remaining notes are on the crystal's structure and ground state.", "In our tests on crystals of molecules, so narrow a gap in r²SCAN+rVV10 was typically 25 to 40% narrower than HSE06's, which may itself be too narrow."]}, "run_times": {"this_property": ["Our DFT code, r²SCAN+rVV10 single point with Bader charges (76 atoms, 64 k-points): 47 s on 16 vCPUs (AMD EPYC)."]}}